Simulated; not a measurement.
{"formula": "Ti2O3", "space_group": "P-1", "property": "sound speeds, the Debye temperature, and rough estimates of the thermal conductivity", "method": {"name": "Christoffel's equation for sound, starting from the crystal as relaxed in r²SCAN+U (U = 1.4 eV on Ti)", "program": "dft", "run_in": "r²SCAN+U", "by_quantity": ["Debye temperature, longitudinal speed of sound, transverse speed of sound: r²SCAN+U, from the elastic constants"], "in_general": "The elastic constants, from strained cells in the ground state's own method, give the speeds and the Debye temperature. Cahill's model gives the conductivity of a glass, and Slack's formula a rough one for the crystal, with no scattering calculated and the anharmonicity guessed from Poisson's ratio. In our test on 51 measured crystals, with r²SCAN's elastic constants, Slack's was typically off by a factor of 2.6, either way. The ground state's own program gives the stresses. Our own scripts fit the elastic constants to them, and apply the published formulas."}, "values": {"longitudinal_sound_speed_of_a_polycrystal_in_km/s": 7.93, "shear_sound_speed_of_a_polycrystal_in_km/s": 4.05, "Debye_mean_of_the_sound_speeds_in_km/s": 4.5, "highest_sound_speed_in_any_direction_in_km/s": 8.94, "lowest_sound_speed_in_any_direction_in_km/s": 3.31, "acoustic_impedance_of_a_polycrystal_in_MRayl": 34.9, "Debye_temperature_from_the_elastic_constants_in_K": 606, "least_lattice_thermal_conductivity_at_300_K_by_Cahill's_model_in_W/(m_K)": 1.38, "lattice_thermal_conductivity_at_300_K_by_Slack's_formula_in_W/(m_K)": 8.4}, "structure": {"cell": {"a": 5.15, "b": 5.218, "c": 5.5, "alpha": 118.08, "beta": 90.31, "gamma": 119.2}, "sites": [["Ti", "2i", 0.1432, 0.2901, 0.4471], ["Ti", "2i", 0.3527, 0.7088, 0.056], ["O", "2i", 0.0566, 0.7962, 0.2407], ["O", "2i", 0.2419, 0.8115, 0.7491], ["O", "2i", 0.4601, 0.5027, 0.2542]], "relaxed_in": "r²SCAN+U (U = 1.4 eV on Ti)", "starting_structure": "a measured one from the Crystallography Open Database"}, "notes_on_the_results": {"notes": ["Sound, from the elastic constants by the DFT code's r²SCAN+U: in a polycrystal 7.93 km/s lengthwise and 4.05 in shear, from a bulk modulus of 180 GPa, a shear modulus of 72.3 GPa and a density of 4.40 g/cm³. Its acoustic impedance is 34.9 MRayl.", "The three waves' speeds in km/s are 8.77, 4.67 and 4.35 along a; 8.03, 4.44 and 3.73 along b; 7.54, 4.67 and 3.63 along c. Over all directions they range from 3.31 to 8.94.", "Debye temperature: 606 K, from a mean speed of 4.50 km/s, which is over the single crystal's directions and weights the slowest waves most.", "Cahill's model gives 1.38 W/(m K) at 300 K for the conductivity that its lattice would have as a glass, which is roughly the least that it could have.", "Slack's formula gives 8.4 W/(m K) at 300 K, for 10 atoms in the primitive cell and a Grüneisen parameter of 1.93, which is only guessed from Poisson's ratio, 0.32. No scattering of phonons was calculated."]}, "run_times": {"this_calculation": ["r²SCAN+U relaxation in a fixed cell for the elastic constants, 13 runs (20 atoms, 256 k-points, spin-polarised): from 81 s (1 step) to 9.7 min (6 steps) on 16 vCPUs, summing to 69 min."]}}